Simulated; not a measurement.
{"formula": "KCdZn2(BO3)2F", "space_group": "P-31c", "property": "lattice thermal conductivity", "of": {"temperature_K": 300}, "method": {"name": "the phonons' Boltzmann equation with three-phonon, four-phonon and isotope scattering, and wave-like tunnelling between branches, on forces from r²SCAN", "program": "The DFT code, and phono3py 4.13, with our own scripts for the force constants, the four-phonon rates and the isotopes' scattering", "known_error": "In our test of r²SCAN near 300 K on 7 crystals with such strongly damped phonons, it was typically a factor of 1.4 from the measured value, and mostly too low. Our first tests had four-phonon rates from the quartic constants alone. With this record's method, on r²SCAN's or r²SCAN+rVV10's forces from the DFT code, 68 crystals' conductivities near 300 K lay a median of 12% above their measured values, and missed them by a factor of 1.3 on average. Most of those have no molecular ion."}, "notes": ["The conductivity is a mean over directions, for the perfect lattice as it is at 0 K, whether or not that survives to this temperature.", "The force constants were fitted to the forces in 54 randomly displaced supercells, with Born charges found by perturbation theory with r²SCAN.", "The strongest bonds set the cubic forces' share, which says little of a loosely held atom.", "The carriers' medians are weighted by the heat that each mode carries, and that of the free path needn't be the product of the other two. These medians follow whichever modes still carry the heat, so more scattering can raise them.", "Branches are counted from the lowest at each wavevector.", "The phonons' mesh has 243 wavevectors, and a listed mode's share of the heat is that of all its equivalent wavevectors together. The modes nearest Γ also stand for the longer waves that the mesh misses, so their shares, and those of the lowest frequencies, depend on the mesh. The four-phonon rates are sampled at random, so the lifetime and share of a mode that is scattered mostly that way can be far off.", "Tunnelling between branches is in the conductivity, and is left out of the shares of the heat and of the medians.", "Wavevectors q are in the reciprocal axes of the conventional cell.", "The remaining notes are on the crystal's structure and ground state.", "The gap in r²SCAN is typically 20 to 30% too narrow, by our tests."], "caution": "Some of these results are doubtful; see the notes after them.", "structure": {"cell": {"a": 5.026, "c": 15.094}, "sites": [["K", "2a", 0, 0, 0.25], ["Cd", "2b", 0, 0, 0], ["Zn", "4f", "1/3", "2/3", 0.1165], ["B", "4f", "1/3", "2/3", 0.5953], ["O", "12i", 0.0671, 0.3856, 0.5956], ["F", "2c", "1/3", "2/3", 0.25]], "relaxed_in": "r²SCAN", "starting_structure": "a measured one from the Crystallography Open Database"}, "values": {"conductivity_W_per_m_K": 1.8, "conductivity_by_axis_W_per_m_K": {"a": 2.0, "b": 2.0, "c": 1.6}, "isotopically_pure_conductivity_W_per_m_K": 1.9, "conductivity_in_100_nm_grains_W_per_m_K": 1.6, "conductivity_by_axis_within_one_100_nm_grain_W_per_m_K": {"a": 1.6, "b": 1.6, "c": 1.4}, "frequency_below_which_heat_is_carried_in_100_nm_grains_cm-1": {"50%": 57, "90%": 199}, "percent_of_heat_by_the_lowest_three_branches_in_100_nm_grains": 44, "lattice_thermal_diffusivity_mm2_per_s": 0.79, "isochoric_heat_capacity_MJ_per_m3_K": 2.32, "heat_carriers": {"median_free_path_nm": 19, "median_speed_km_per_s": 2.6, "median_lifetime_ps": 5.6, "percent_of_heat_capacity_that_carries_half_the_heat": 0.55}, "frequency_below_which_heat_is_carried_cm-1": {"50%": 55, "90%": 142}, "percent_of_heat_by_frequency_cm-1": {"0 to 50": 42, "50 to 100": 42, "100 to 150": 6, "150 to 200": 1, "200 to 250": 2, "250 to 300": 0, "300 to 350": 1, "over 350": 5}, "percent_of_heat_by_branch": {"1": 18, "2": 21, "3": 8, "4": 15, "5": 17, "6": 2, "7 to 78": 19}, "modes_that_carry_the_most_heat": [{"branch": 5, "at": "q = (1/9, 0, 1/3)", "equivalent_wavevectors": 12, "frequency_cm-1": 61, "speed_km_per_s": 5.3, "lifetime_ps": 5.6, "percent_of_heat": 11.1}, {"branch": 4, "at": "q = (1/9, 0, 0)", "equivalent_wavevectors": 6, "frequency_cm-1": 56, "speed_km_per_s": 5.9, "lifetime_ps": 6.5, "percent_of_heat": 9.2}, {"branch": 2, "at": "q = (1/9, 0, 1/3)", "equivalent_wavevectors": 12, "frequency_cm-1": 33, "speed_km_per_s": 3.0, "lifetime_ps": 11, "percent_of_heat": 7.0}, {"branch": 2, "at": "q = (1/9, 0, 0)", "equivalent_wavevectors": 6, "frequency_cm-1": 29, "speed_km_per_s": 3.3, "lifetime_ps": 14, "percent_of_heat": 6.5}, {"branch": 1, "at": "q = (1/9, 0, 0)", "equivalent_wavevectors": 6, "frequency_cm-1": 19, "speed_km_per_s": 2.2, "lifetime_ps": 22, "percent_of_heat": 4.5}, {"branch": 1, "at": "q = (1/9, 0, 1/3)", "equivalent_wavevectors": 12, "frequency_cm-1": 32, "speed_km_per_s": 2.8, "lifetime_ps": 8.2, "percent_of_heat": 4.3}, {"branch": 5, "at": "q = (0, 0, 1/3)", "equivalent_wavevectors": 2, "frequency_cm-1": 35, "speed_km_per_s": 4.6, "lifetime_ps": 9.7, "percent_of_heat": 2.8}, {"branch": 3, "at": "q = (1/9, 0, 1/3)", "equivalent_wavevectors": 12, "frequency_cm-1": 42, "speed_km_per_s": 2.5, "lifetime_ps": 7.4, "percent_of_heat": 2.3}], "heat_capacity_weighted_anharmonic_linewidth_percent_of_frequency": 4.8, "cubic_forces_at_classical_thermal_displacements_percent_of_harmonic": 16, "four_phonon_percent_of_heat_carrying_phonons_scattering": 25, "tunnelling_percent_of_conductivity": 23}, "ground_state": {"method": "r²SCAN", "program": "dft", "energy_above_hull_meV_per_atom": 0, "magnetic_order": "none"}, "notes_on_the_results": {"notes": ["The isotopes' scattering is by Tamura's formula, with each atom's density of modes from our own sum over 12,820 wavevectors, in place of phono3py's widths.", "The four-phonon rates are our own sum of the golden rule. Beside the quartic constants, their amplitude has the cubic ones in second order, which cancel much of the quartic term where stiff bonds swing.", "Resonances, which the three-phonon rates already count, are subtracted from the four-phonon ones, and a rate that then falls below zero is set to zero.", "The conductivity along c may not be converged, since the mesh of phonons has no more wavevectors along c than the coarser one that checks it.", "The conductivity would be 33% higher without four-phonon scattering, and unchanged in the relaxation-time approximation.", "Our own correction for the longest sound waves, which phono3py's mesh samples poorly, gives 14% of the conductivity.", "The grains' walls are taken to scatter every phonon. The conductivity in grains includes 0.43 W/(m K) of tunnelling, which was calculated again with the walls' scattering added to the modes' widths. The values by axis within one grain include tunnelling.", "Tunnelling isn't calculated again for the mean values without four-phonon scattering and with one isotope of each element, but is held at 0.43 W/(m K).", "By the fitted force constants, the lowest optical mode at Γ is 39 cm⁻¹, moving the atoms mostly perpendicular to c, with 38% of its kinetic energy on Cd, 31% on Zn and 26% on O; and the lowest mode of the waves that double the cell, at A, is 24 cm⁻¹, moving the atoms mostly perpendicular to c, with 31% of its kinetic energy on Zn, 29% on Cd and 24% on O. Under 40 cm⁻¹ the fit can be off by tens of cm⁻¹, and can hide a weak instability. A mode can be low because its atoms are heavy, so these shares needn't show which atom is held most loosely.", "At 300 K its phonons are strongly damped. Heat then also shifts their frequencies, which is left out, and can change the value by a third or more.", "A separate calculation of its harmonic spectrum, by frozen waves, found no imaginary mode at its own wavevectors."]}, "run_times": {"this_property": ["Drawing of randomly displaced supercells: 2 s on 4 vCPUs (AMD EPYC).", "r²SCAN single point, 54 runs: from 8 s (78 atoms, 4 k-points) to 36 s (130 atoms, 2×2×2 k-mesh) on 16 vCPUs (AMD EPYC), summing to 13 min.", "r²SCAN single point, 4 runs (78 atoms, 3 k-points): 19 to 20 s each on 4 vCPUs (AMD EPYC), summing to 79 s.", "r²SCAN DFPT permittivity and Born charges with their ground state (26 atoms, 48 k-points, further k-points of its own for the field's response): 21 s on 16 vCPUs (AMD EPYC).", "phono3py and our own script, phonon Boltzmann transport with three-phonon scattering and randomly sampled four-phonon processes, after a fit of force constants to given forces (26 atoms, 243 three-phonon q-points): 17 min on 16 vCPUs (AMD EPYC).", "Together these used 8.2 vCPU-hours."]}}